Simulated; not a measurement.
{"formula": "Y6SbAs3Se2", "space_group": "C2/m", "property": "Bader charges", "method": {"name": "r²SCAN+rVV10, with Bader's analysis of the density", "program": "our DFT code", "known_error": "In our tests on over 100 crystals, our DFT code's and VASP's mean charges of an element differed by 0.01 e in the median, and by about 0.3 e at most, in perchlorates, where our DFT code's match a calculation with all the electrons."}, "notes": ["Sites are numbered by element in the order of the structure's list, and are given only where an element's atoms differ by 0.05 e or more.", "A Bader charge is not an oxidation state: in a salt it's usually smaller, and in an alloy it also counts how the atoms share the space.", "Our own script averages the atoms' charges, and gives any maximum of the density on a bond between two like atoms of a non-metal or metalloid to those atoms.", "Electrons between the atoms, as in an electride, count as an atom's unless the density has a maximum there.", "The values leave out spin–orbit coupling."], "structure": {"cell": {"a": 18.053, "b": 4.129, "c": 8.301, "beta": 103.65}, "sites": [["Y", "4i", 0.1642, 0, 0.5903], ["Y", "4i", 0.1713, 0, 0.0774], ["Y", "4i", 0.4981, 0, 0.2614], ["Sb", "2a", 0, 0, 0], ["As", "2c", 0, 0, 0.5], ["As", "4i", 0.3333, 0, 0.1686], ["Se", "4i", 0.3315, 0, 0.6636]], "relaxed_in": "r²SCAN+rVV10", "starting_structure": "a calculated one from the Alexandria database"}, "values": {"mean_charges_e": {"Y": 1.77, "Sb": -1.77, "As": -1.94, "Se": -1.52}, "charges_of_unlike_sites_e": {"Y1": 1.8, "Y2": 1.77, "Y3": 1.75}, "mean_basin_volumes_Å3": {"Y": 15.9, "Sb": 39.0, "As": 33.4, "Se": 33.0}}, "ground_state": {"method": "r²SCAN+rVV10", "program": "our DFT code", "energy_above_hull_meV_per_atom": 15, "magnetic_order": "none"}, "run_times": {"this_property": ["Our DFT code, r²SCAN+rVV10 single point with Bader charges (12 atoms, 288 k-points): 22 s on 16 vCPUs (AMD EPYC)."]}}